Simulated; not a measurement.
{"formula": "Au2InSn2", "space_group": "P2_1/m", "property": "relaxed structure and formation energy", "method": {"name": "r²SCAN", "program": "dft", "known_error": "On alloys and other crystals with few anions or none in our tests, it missed measured formation enthalpies by 0.05 eV per atom and volumes by 1.5% on average. Its competing phases and elements may have used any of our builds. Put on one zero, their energies agreed within 0.13 meV per atom in nine of ten, but about one magnetic run in fifty ended in another state."}, "notes": ["A learned potential took the relaxation's first steps, and DFT finished it. No distortion of lower symmetry was looked for, except any that an order of spins or orbitals brings, so the crystal may be unstable against one.", "The values with spin–orbit coupling rest on a further run, with no atom moved. All the others leave it out.", "The hull is built from a list of measured and predicted phases of these elements, in the same method. Most of those were relaxed by a learned potential and then loosely by DFT, which in a few left the potential's cell as it was.", "In our tests the cohesive energies of 22 transition metals missed by 0.4 eV per atom on average, and a compound carries its elements' errors in proportion.", "The states at the Fermi level are averaged over about 0.1 eV.", "A label such as Au1 counts that element's sites, in the structure's order.", "The formation energy is relative to fcc Au, tetragonal In and grey Sn.", "Our list of phases has no other structure of this formula, so none was compared.", "r²SCAN puts grey tin, the reference for Sn, about 0.1 eV per atom too far below white tin, the metal (against the real difference in Mehl et al., arXiv:2010.07168). So a metal's formation energy can be about 0.1 eV too high for each Sn atom, as our fit to measured intermetallics also finds, with a wide scatter. That changes its energy above the hull only where elemental Sn is a competing phase."], "structure": {"cell": {"a": 5.415, "b": 4.032, "c": 11.056, "beta": 101.92}, "sites": [["Au", "2e", 0.0353, 0.25, 0.1828], ["Au", "2e", 0.3593, 0.25, 0.5544], ["In", "2e", 0.8979, 0.25, 0.6258], ["Sn", "2e", 0.2509, 0.25, 0.9702], ["Sn", "2e", 0.568, 0.25, 0.2669]], "relaxed_in": "r²SCAN", "before_relaxation": {"source": "a calculated one from the Alexandria database", "space_group": "P2_1/m", "cell": {"a": 5.529, "b": 4.256, "c": 10.606, "beta": 102.36}, "sites": [["Au", "2e", 0.0308, 0.25, 0.1801], ["Au", "2e", 0.3479, 0.25, 0.5427], ["In", "2e", 0.9016, 0.25, 0.631], ["Sn", "2e", 0.2557, 0.25, 0.9634], ["Sn", "2e", 0.5628, 0.25, 0.274]]}}, "values": {"formation_energy_eV_per_atom": -0.113, "energy_above_hull_meV_per_atom": 65, "cohesive_energy_eV_per_atom": 3.27, "band_gap_eV": 0.0, "states_at_fermi_level_per_eV_per_atom": 0.41, "unenhanced_sommerfeld_coefficient_mJ_per_K2_per_mol_of_atoms": 0.97, "density_g_per_cm3": 10.49, "volume_Å3_per_atom": 23.62, "magnetic_order": "none", "formation_energy_with_spin_orbit_eV_per_atom": -0.12, "band_gap_with_spin_orbit_eV": 0.0, "states_at_fermi_level_with_spin_orbit_per_eV_per_atom": 0.4, "dimensions_of_bonding": 3, "is_polar": false, "nearest_neighbours_Å": {"Au–In": 2.77, "Au–Sn": 2.79}, "neighbours": {"Au1": "5 Sn (1 at 2.83, 1 at 2.84 and 3 at 2.87 Å) and 2 In at 2.89 Å", "Au2": "4 In (1 at 2.77, 1 at 2.86 and 2 at 2.97 Å), 2 Sn at 2.79 Å and 2 Au at 2.93 Å", "In": "6 Au at 2.77 to 2.97 Å and 4 Sn (2 at 3.52 and 2 at 3.62 Å)", "Sn1": "3 Au (1 at 2.83 and 2 at 2.87 Å) and 7 Sn at 3.32 to 3.60 Å", "Sn2": "4 Au (2 at 2.79, 1 at 2.84 and 1 at 2.87 Å), 3 Sn (1 at 3.37 and 2 at 3.60 Å) and 4 In (2 at 3.52 and 2 at 3.62 Å) [1 more Au at 3.59 Å]"}, "shortest_distances_of_other_pairs_Å": {"In–In": 3.78}, "lowest_mixture_of_other_formulas": [{"formula": "Au2Sn3", "space_group": "Pnma", "share_of_atoms": 0.6, "formation_energy_eV_per_atom": -0.115, "structure_is_from": "our own calculations"}, {"formula": "AuIn2", "space_group": "Fm-3m", "share_of_atoms": 0.24, "formation_energy_eV_per_atom": -0.312, "structure_is_from": "the Materials Project"}, {"formula": "Au2InSn", "space_group": "P2_1/m", "share_of_atoms": 0.16, "formation_energy_eV_per_atom": -0.214, "structure_is_from": "Alexandria"}], "energy_above_that_mixture_meV_per_atom": 65}, "notes_on_the_results": {"notes": ["No lower state came from starting with parallel spins."]}, "run_times": {"relaxation_and_ground_state": ["The learned potential PET-MAD, first guess at the structure, which DFT may not use (10 atoms): 13 s on 4 vCPUs (AMD EPYC).", "r²SCAN single point, 2 runs (10 atoms): 11 s (150 k-points, light settings) and 26 s (48 k-points, spin-polarised) on 4 vCPUs.", "r²SCAN single point, 3 runs (10 atoms): from 10 s (150 k-points, spin-polarised, light settings) to 22 s (378 k-points) on 16 vCPUs (Intel Xeon), summing to 47 s.", "r²SCAN relaxation, 2 runs (10 atoms): 19 s (168 k-points, 6 steps) and 50 s (378 k-points, 10 steps) on 16 vCPUs.", "r²SCAN single point with band energies (10 atoms, 180 k-points, bands at 272 k-points): 48 s on 16 vCPUs (Intel Xeon).", "r²SCAN single point with density of states (10 atoms, 105 k-points, 840-point k-mesh for the density of states): 31 s on 16 vCPUs (Intel Xeon).", "r²SCAN+SOC single point with density of states (10 atoms, 105 k-points, 840-point k-mesh for the density of states): 32 s on 16 vCPUs (AMD EPYC).", "Together these used 64 vCPU-minutes."]}}